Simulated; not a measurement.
{"formula": "Ru2Si", "space_group": "Cm", "property": "optical response and colour of a metal", "method": {"name": "r²SCAN", "program": "dft", "known_error": "In our tests on 21 metals, its reflectance near 633 nm missed the measured one by 4 percentage points in the median, but by 19 to 28 in copper, TiN and AuAl₂, and in an earlier test by 38 in VN."}, "notes": ["The spectrum is that of independent particles, without local fields or spin–orbit coupling. The free electrons' damping isn't calculated, but taken as 0.1 eV. The transitions between bands are smeared by 0.1 eV, and their lifetimes, which would smooth peaks and dips, are left out.", "A reflectance is a flat surface's at normal incidence, and the colour is that of its mirror reflection in daylight. They and ε are means over polarisations. The film is free-standing and has that mean ε, and the sunlight is AM1.5G. The sphere is far smaller than the wavelength, and a value for a range is a mean over photon energy.", "The lowest plasmon is taken as the first energy at which ε₁ rises through zero with an ε₂ under 2, or under 5 if that zero is sharp."], "caution": "The crystal's structure or ground state is in some doubt; see the notes after the results.", "structure": {"cell": {"a": 9.321, "b": 2.811, "c": 6.104, "beta": 96.69}, "sites": [["Ru", "2a", 0, 0, 0], ["Ru", "2a", 0.0904, 0, 0.5899], ["Ru", "2a", 0.3583, 0, 0.2962], ["Ru", "2a", 0.7274, 0, 0.9222], ["Si", "2a", 0.3804, 0, 0.6923], ["Si", "2a", 0.6385, 0, 0.2853]], "relaxed_in": "r²SCAN", "starting_structure": "a calculated one from the Alexandria database"}, "values": {"unscreened_plasma_energy_of_free_electrons_eV": 3.78, "least_unscreened_plasma_energy_over_polarisations_eV": 2.24, "polarisation_of_plasmon_and_onset": "in the direction in which the crystal conducts best", "lowest_plasmon_eV": null, "interband_onset_eV": null, "reflectance_percent": {"450 nm": 55, "550 nm": 54, "633 nm": 59, "650 nm": 60}, "permittivity_at_633_nm": {"ε1": 0.58, "ε2": 27}, "interband_ε2": {"0.5 eV": 80, "0.75 eV": 61, "1 eV": 46, "1.25 eV": 33, "1.5 eV": 33, "2 eV": 26, "3 eV": 21, "5 eV": 11}, "colour_CIELAB": {"L*": 79, "a*": 3, "b*": 0, "C*": 3}, "sunlight_absorbed_by_an_opaque_piece_percent": 39, "daylight_through_a_10_nm_film_percent": 18, "width_of_hyperbolic_range_eV": 0.0, "absorption_of_a_small_sphere_in_water_um2_per_um3": {"400 to 700 nm": 10, "700 to 1350 nm": 3.7}, "mean_interband_ε2_from_800_to_2500_nm": 48}, "ground_state": {"method": "r²SCAN", "program": "dft", "energy_above_hull_meV_per_atom": 94, "magnetic_order": "none"}, "notes_on_the_results": {"notes": ["The free electrons' plasma energy is 3.78 eV (5.2 along b, 3.3 at 27° from c and 2.2 at 20° from a). The plasmon is given for light polarised in the direction in which the crystal conducts best. That polarisation's ε₁ first rises through zero at 2.26 eV, but with an ε₂ of 18 that is too damped to count as a plasmon. That polarisation has no plasmon up to 24 eV.", "For light polarised in the direction in which the crystal conducts best, the ε₂ of the transitions between bands is already over 1 at 0.3 eV, the lowest energy that is looked at, so no onset is given.", "At 633 nm, by axis, ε is −7.2 + 22i along b, 1.9 + 32i at 29° from c and 7.1 + 28i at 23° from a. Depending on the polarisation, the reflectance runs from 56 to 62%, a contrast of 7 points by the unrounded values.", "The absorption of a small sphere of it in water has no strong, clear peak between 0.5 and 5 eV, but rises to 49 μm² per μm³ by 5 eV. The sphere's plasmon needs ε₁ near −3.5 and a small ε₂.", "From 5.85 eV to 8 eV, the highest that is looked at, ε₁ is negative for one polarisation and positive for another, and that is the widest of several such stretches. But to count as hyperbolic it has to be larger in size than ε₂ in both, and no such range is 0.05 eV wide. Within that stretch it comes nearest at 7.38 eV, where ε is −2.4 + 7.2i at 32° from c and 2.5 + 7.6i along b.", "The remaining notes are on the crystal's structure and ground state.", "Another structure of this formula, one from the Materials Project in space group Pnma, lies 54 meV per atom below the crystal."]}, "run_times": {"this_property": ["r²SCAN single point with independent-particle optics (6 atoms, 810 k-points, 84 bands, k·p interpolation between the k-points): 70 s on 4 vCPUs (Intel Xeon)."]}}